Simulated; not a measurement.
{"formula": "Ta5B6", "space_group": "Cmmm", "property": "Raman spectrum", "method": {"name": "harmonic modes at Γ, from force constants by perturbation theory in r²SCAN", "program": "The DFT code, with our own scripts for the modes and their symmetries", "known_error": "In our tests on 8 metals, half of 23 measured Raman lines were met within 2.1%, but three were 13 to 15% off."}, "notes": ["Only a few kinds of bond are examined in naming a mode's motion, so it may also stretch others.", "The lines' areas aren't calculated.", "The k-points can move a metal's low modes far: in our tests a denser mesh raised one by half in one metal, and made a large imaginary one real in another.", "The values leave out spin–orbit coupling."], "caution": "Some of these results are doubtful; see the notes after them.", "structure": {"cell": {"a": 3.142, "b": 22.657, "c": 3.288}, "sites": [["Ta", "2a", 0, 0, 0], ["Ta", "4i", 0, 0.3857, 0], ["Ta", "4j", 0, 0.1943, 0.5], ["B", "4i", 0, 0.2733, 0], ["B", "4j", 0, 0.0825, 0.5], ["B", "4j", 0, 0.4604, 0.5]], "relaxed_in": "r²SCAN", "starting_structure": "a measured one from the Crystallography Open Database"}, "values": {"lines_allowed_by_symmetry": 15, "strongest_line_cm-1": null, "strongest_line_percent_of_area": null, "strongest_line_efficiency_1e-9_per_cm_per_sr": null, "total_efficiency_1e-9_per_cm_per_sr": null, "lines": [{"frequency_cm-1": 108, "symmetry": "B1g", "kinetic_energy_and_motion": "Ta 97%"}, {"frequency_cm-1": 118, "symmetry": "B3g", "kinetic_energy_and_motion": "Ta 97%"}, {"frequency_cm-1": 159, "symmetry": "Ag", "kinetic_energy_and_motion": "Ta 99%"}, {"frequency_cm-1": 166, "symmetry": "B1g", "kinetic_energy_and_motion": "Ta 98%"}, {"frequency_cm-1": 171, "symmetry": "B3g", "kinetic_energy_and_motion": "Ta 99%"}, {"frequency_cm-1": 215, "symmetry": "Ag", "kinetic_energy_and_motion": "Ta 100%"}, {"frequency_cm-1": 503, "symmetry": "B1g", "kinetic_energy_and_motion": "B 97%"}, {"frequency_cm-1": 548, "symmetry": "Ag", "kinetic_energy_and_motion": "B 99%"}, {"frequency_cm-1": 560, "symmetry": "B3g", "kinetic_energy_and_motion": "B 98%"}, {"frequency_cm-1": 575, "symmetry": "B3g", "kinetic_energy_and_motion": "B 98%"}, {"frequency_cm-1": 590, "symmetry": "B3g", "kinetic_energy_and_motion": "B 99%"}, {"frequency_cm-1": 591, "symmetry": "Ag", "kinetic_energy_and_motion": "B 100%; stretches B–B"}, {"frequency_cm-1": 600, "symmetry": "B1g", "kinetic_energy_and_motion": "B 98%; stretches B–B"}, {"frequency_cm-1": 694, "symmetry": "B1g", "kinetic_energy_and_motion": "B 100%; stretches B–B"}, {"frequency_cm-1": 782, "symmetry": "Ag", "kinetic_energy_and_motion": "B 100%; stretches B–B"}], "optical_modes_by_where_symmetry_allows_them": {"Raman": "5Ag + 5B1g + 5B3g", "infrared": "5B1u + 5B2u + 5B3u"}}, "ground_state": {"method": "r²SCAN", "program": "dft", "energy_above_hull_meV_per_atom": 0, "magnetic_order": "none"}, "notes_on_the_results": {"notes": ["In r²SCAN the crystal has no gap, so any laser would be in resonance.", "A separate calculation of its harmonic spectrum, by frozen waves, found no imaginary mode at its own wavevectors."]}, "run_times": {"this_property": ["r²SCAN DFPT Γ-point phonons with their ground state (11 atoms, 960 k-points): 15 min on 16 vCPUs (AMD EPYC)."]}}